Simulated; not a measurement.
{"formula": "Nb4GeC2", "space_group": "Cmcm", "property": "optical response and colour of a metal", "method": {"name": "r²SCAN", "program": "dft", "known_error": "In our tests on 21 metals, its reflectance near 633 nm missed the measured one by 4 percentage points in the median, but by 19 to 28 in copper, TiN and AuAl₂, and in an earlier test by 38 in VN."}, "notes": ["The spectrum is that of independent particles, without local fields or spin–orbit coupling. The free electrons' damping isn't calculated, but taken as 0.1 eV. The transitions between bands are smeared by 0.1 eV, and their lifetimes, which would smooth peaks and dips, are left out.", "A reflectance is a flat surface's at normal incidence, and the colour is that of its mirror reflection in daylight. They and ε are means over polarisations. The film is free-standing and has that mean ε, and the sunlight is AM1.5G. The sphere is far smaller than the wavelength, and a value for a range is a mean over photon energy.", "The lowest plasmon is taken as the first energy at which ε₁ rises through zero with an ε₂ under 2, or under 5 if that zero is sharp. The strongest peak of energy loss can lie far higher. Over 8 eV ε₁ often grazes zero, so the plasmon can be many eV wide, and another zero could have counted. Its energy hasn't been tested against measurement."], "structure": {"cell": {"a": 3.328, "b": 10.535, "c": 11.118}, "sites": [["Nb", "4a", 0, 0, 0], ["Nb", "4c", 0, 0.4214, 0.25], ["Nb", "8f", 0, 0.2645, 0.6081], ["Ge", "4c", 0, 0.107, 0.25], ["C", "8f", 0, 0.3633, 0.0621]], "relaxed_in": "r²SCAN", "starting_structure": "a calculated one from the Alexandria database"}, "values": {"unscreened_plasma_energy_of_free_electrons_eV": 3.23, "least_unscreened_plasma_energy_over_polarisations_eV": 2.86, "polarisation_of_plasmon_and_onset": "along a", "lowest_plasmon_eV": 21.39, "interband_onset_eV": null, "reflectance_percent": {"450 nm": 50, "550 nm": 55, "633 nm": 58, "650 nm": 58}, "permittivity_at_633_nm": {"ε1": -0.68, "ε2": 26}, "interband_ε2": {"0.5 eV": 83, "0.75 eV": 59, "1 eV": 40, "1.25 eV": 30, "1.5 eV": 31, "2 eV": 25, "3 eV": 14, "5 eV": 11}, "plasmonic_quality_−ε1/ε2_at_633_nm": 0.03, "colour_CIELAB": {"L*": 79, "a*": 0, "b*": 5, "C*": 5}, "sunlight_absorbed_by_an_opaque_piece_percent": 41, "daylight_through_a_10_nm_film_percent": 20, "width_of_hyperbolic_range_eV": 0.0, "absorption_of_a_small_sphere_in_water_um2_per_um3": {"400 to 700 nm": 14, "700 to 1350 nm": 4.1}, "mean_interband_ε2_from_800_to_2500_nm": 47}, "ground_state": {"method": "r²SCAN", "program": "dft", "energy_above_hull_meV_per_atom": 52, "magnetic_order": "none"}, "notes_on_the_results": {"notes": ["The free electrons' plasma energy is 3.23 eV (3.6 along a, 2.9 along b and 3.2 along c). The plasmon is given for light polarised along a, where the crystal conducts best. That polarisation's ε₁ first rises through zero at 0.41 eV, but with an ε₂ of 110 that is too damped to count as a plasmon. The lowest zero that is sharp, or has little loss, is the plasmon at 21.39 eV.", "Up to 8 eV, the mean ε₂ of the transitions between bands has a local peak of 83 at 0.5 eV. For light polarised along a, the ε₂ of the transitions between bands is already over 1 at 0.3 eV, the lowest energy that is looked at, so no onset is given. A clear window, in which it stays under 1 just above the plasmon, is looked for only where the plasmon lies under 5 eV.", "At 633 nm, by axis, ε is 0.89 + 22i along a, −0.48 + 25i along b and −2.4 + 32i along c. Depending on the polarisation, it reflects 55% along a, 58% along b and 62% along c, a contrast of 8 points by the unrounded values.", "The absorption of a small sphere of it in water has no strong, clear peak between 0.5 and 5 eV, but rises to 44 μm² per μm³ by 5 eV. The sphere's plasmon needs ε₁ near −3.5 and a small ε₂.", "From 4.69 eV to 6.56 eV, ε₁ is negative for one polarisation and positive for another, and that is the widest of several such stretches. But to count as hyperbolic it has to be larger in size than ε₂ in both, and no such range is 0.05 eV wide. Within that stretch it comes nearest at 5.92 eV, where ε is −0.66 + 10i along a, −1.7 + 9.6i along b and 1.7 + 9.9i along c."]}, "run_times": {"this_property": ["r²SCAN single point with independent-particle optics (14 atoms, 324 k-points, 177 bands, k·p interpolation between the k-points): 3.5 min on 4 vCPUs (AMD EPYC)."]}}